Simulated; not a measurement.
{"formula": "Ag3PSe4", "space_group": "Pmn2_1", "property": "point defect", "of": {"defect": "Cl on Se's site", "site": ["Se", "4b", 0.2252, 0.6372, 0.5032]}, "method": {"name": "r²SCAN supercell at one k-point, searched from several starting structures in PBEsol, corrected for its size, and set against HSE06's band edges", "program": "VASP 6.6.1, with our DFT code for the band edges and the permittivity, and pydefect 0.10.1 for the correction", "known_error": "Twenty donors' levels were 0.15 eV from measured ones on average, but the seven deeper than 0.1 eV were 0.4 off and the worst 1.4; formation energies were 0.5 eV off for Schottky and Frenkel pairs, nearly all in halides, and a like calculation of neutral oxygen vacancies was 0.8 eV off."}, "notes": ["Only the nearest neighbours are listed, so longer bonds may be left out.", "The remaining notes are on the crystal's structure and ground state.", "r²SCAN puts Cu's and Ag's filled d levels too high, so such a compound's gap is typically 0.6 to 1.1 eV too narrow, and can close."], "caution": "Some of these results are doubtful; see the notes after them.", "structure": {"cell": {"a": 7.959, "b": 7.343, "c": 6.674}, "sites": [["Ag", "2a", 0, 0.1622, 0], ["Ag", "4b", 0.2045, 0.2793, 0.3778], ["P", "2a", 0, 0.7984, 0.4077], ["Se", "2a", 0, 0.0645, 0.5694], ["Se", "2a", 0, 0.8105, 0.0744], ["Se", "4b", 0.2252, 0.6372, 0.5032]], "relaxed_in": "r²SCAN", "starting_structure": "a calculated one from the Materials Project"}, "values": {"stable_charges": null, "transition_levels": null, "formation_energy_with_fermi_level_at_valence_band_top_eV": null, "formation_energy_with_fermi_level_in_mid_gap_eV": null}, "ground_state": {"method": "r²SCAN", "program": "our DFT code", "energy_above_hull_meV_per_atom": 2, "magnetic_order": "none"}, "notes_on_the_results": {"notes": ["Charges from +1 to −1 were calculated, in a supercell of 48 atoms whose images lie 9.9 Å apart. There, at one mean-value k-point, away from Γ, VASP relaxed eleven defect structures with PBEsol, and then, with r²SCAN, the best at each charge that the defect held. A relaxation stops, often at its first step in the second functional, once it is predicted to gain under 4 meV more in the first or 8 meV in the second, and that gain is counted. One that runs out of steps may have up to 50 meV left. The size correction (after Kumagai and Oba) uses a static permittivity of 10.7 to 11.8 by axis. Of three sites it is on the one that is lowest at a charge of +1, by 0.07 and 0.16 eV in PBEsol. Its other charges were started only there, and on another site its levels may differ.", "The band edges are HSE06's, by our DFT code, 1.4 eV apart. Aligned by the mean electrostatic potential, HSE06's valence-band top lies 0.38 eV below r²SCAN's, and its conduction-band bottom 0.21 eV above r²SCAN's, whose gap is 0.82 eV with the supercell's settings. Unless it is said below, a deep level stays put while those edges move, so its depth changes by that edge's shift.", "The defect's levels aren't settled, since at a charge of −1 the whole cell rearranged. Started from the same rearrangement, the perfect supercell gains nothing that matters in PBEsol, so the rearrangement is the defect's own, and reaches too far for this cell.", "The study goes on without counting those runs of the defect, so none of the numbers below is settled. As the Fermi level rises through the gap, the defect's charge goes from +1 to −1. (+1/−1) lies 0.80 eV above the valence-band top and 0.60 eV below the conduction-band bottom. It takes more than one electron at once, but there the charge 0 lies 0.01 eV higher, so near that a negative U isn't shown. A missing state could only deepen the donor level.", "At a charge of +1, it has 1 P at 2.06 Å, where Se had 1 P at 2.24 Å and 3 Ag at 2.63 to 2.76 Å, and lies 0.4 Å off the site, and 2 Ag atoms have moved 1.2 to 1.3 Å away from the defect's site. At a charge of −1, it has 2 Ag at 2.55 Å, where Se had 1 P at 2.24 Å and 3 Ag at 2.63 to 2.76 Å, and lies 1.2 Å off the site.", "Formation energy, not settled: 1.17 eV with the Fermi level in mid-gap (0.46 eV at the valence-band top and 0.67 eV at the conduction-band bottom), under the conditions of growth that favour the defect most, with chemical potentials, counted from the elements at 0 K, of −1.20 eV for Cl and 0.00 eV for Se, in equilibrium with Cl₂ gas at 1000 K and 1 bar, solid Ag₂PSe₃ from the Materials Project and solid Ag₇PSe₆ from the Materials Project. These energies put the crystal 2 meV per atom above its competing phases of other formulas, which is within the functional's error, so it is taken as level with them, which narrows the chemical potentials' range or fixes them.", "At a charge of −1 the defect can capture a hole from the valence-band top, which frees 0.79 eV. Its luminescence isn't settled, since its levels aren't, so these numbers are only for information. The atoms then move, by 6.2 amu^½ Å in mass-weighted distance, and give 0.29 eV to phonons, so the emission peaks at 0.50 eV. Of that relaxation, 0.04 eV is the correction for the cell's size, mostly for the ions' polarisation beyond it. The motion and its forces are only those within the cell. By the forces that set off that motion, the phonons' mean energy is 19 meV, and so the Huang–Rhys factor is 15. That makes the band 0.18 eV wide at half its height in the cold, and 0.29 eV at 300 K. The two states' parabolas cross 0.22 eV up, which is the classical barrier to capture without light. Any error in HSE06's gap passes into these energies. This capture is at the level (0/−1), 0.79 eV above the valence-band top and 0.61 eV below the conduction-band bottom. That isn't among the levels above, since the state at a charge of 0 misses being stable by 0.01 eV where it comes nearest. In that state, with one unpaired electron and 61% of the atoms' spin on one P and three Se, it has 3 Ag at 2.57 to 2.77 Å and 1 P at 3.06 Å, where Se had 1 P at 2.24 Å and 3 Ag at 2.63 to 2.76 Å, and lies 0.7 Å off the site.", "At a charge of −1 at least one starting structure didn't settle, or rearranged the whole cell, and is left out.", "These further numbers aren't settled. Another state at a charge of −1 isn't counted, since the whole cell rearranged. If it is counted, then by r²SCAN's own states, at +1, 0 and −1, (+1/−1) lies 0.60 eV above the valence-band top. The formation energy in mid-gap is then 0.97 eV, under the conditions of growth that favour the defect most. At a charge of 0 the search for a trapped electron found one that is bound by 0.29 eV, but only 19% of it lies on its leading atom. The distortion that traps the electron costs 0.65 eV, so that its light would peak at 0.47 eV.", "The remaining notes are on the crystal's structure and ground state.", "The crystal's relaxation moved far from the starting structure."]}, "run_times": {"this_property": ["Our DFT code, r²SCAN single point (16 atoms, 36 k-points): 24 s on 4 vCPUs (AMD EPYC).", "Our DFT code, HSE06 single point with band energies (16 atoms, 54 k-points, bands at 1 k-point): 6.0 min on 16 vCPUs (Intel Xeon).", "Our DFT code, r²SCAN single point with band energies (16 atoms, 54 k-points, bands at 4 k-points): 28 s on 4 vCPUs (AMD EPYC).", "Our DFT code, r²SCAN DFPT Γ-point phonons, permittivity and Born charges with their ground state (16 atoms, 72 k-points, 252-point k-mesh for the density and further k-points of its own for the field's response): 6.7 min on 16 vCPUs (Intel Xeon).", "pydefect, finite-size charge corrections, 15 runs: 2 to 4 s each on 4 vCPUs, summing to 35 s.", "Its runs, timed or not, include those on the perfect crystal, and any on an element, but not those behind its hull of competing phases."]}}